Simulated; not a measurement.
{"fragment": "SiI3", "formula": "SiI3", "face": "δ-Ni₂Si(100)", "about": "Part of a network of reactions for the thermal atomic layer deposition of Ni2Si on itself. The slab was cut from the crystal at rev-vdW-DF2's lattice (a = 5.016, b = 3.715, c = 7.040 Å), and is 6.9 Å thick, with its lowest 44% of atoms held and Ni outermost. In rev-vdW-DF2 it had the lowest surface energy, by only 1 to 3%, of 57 endings of 9 low-index faces that aren't polar, each in its smallest cell, at chemical potentials midway between those of the film's equilibria with its two neighbouring solids. In rev-vdW-DF2's tests of this slab with Cl, CO and an adatom, a finer k-mesh than the energies' moved an energy of adsorption by up to 0.007 eV (0.5%), a wider cell (where the site was the same) by 0.009 eV (0.7%), and more held layers by 0.07 eV (5.0%), where the percentages are of those energies' mean size. The film is taken to be this form of the crystal, though it may grow in another, or be amorphous.", "method": "Plane-wave PAW DFT. rev-vdW-DF2 made the structures and vibrations, from starts that learned potentials proposed, and r²SCAN+rVV10, optB88-vdW and RPBE are single points on those structures. optB88-vdW is close kin to rev-vdW-DF2, so their agreement shows little, and RPBE has no dispersion, so it binds large fragments too weakly. A star marks what is adsorbed. Each fragment is alone in its cell on a clean face, where a film that grows is crowded and rough. Energies are electronic, with no zero-point energy unless they say so. The slab is Ni48Si24, with its lowest 32 atoms held, in a cell of 1.05 nm² by 25 Å, with a dipole correction. Its k-mesh is 2×2 shifted for structures and 3×3 for energies, which are extrapolated from a Gaussian smearing of 0.2 eV. Each energy had a search for lower electronic states. rev-vdW-DF2's also tested for a magnet, and the other methods have spin only where it found one. Free molecules and solids were relaxed in rev-vdW-DF2 too, in cells and meshes of their own, and each method has one cutoff for them and the slab. Atoms count as bonded within 1.22 times the sum of their covalent radii plus 0.1 Å, and hollows of different stacking aren't told apart. Wavenumbers are with the slab held still, so by the reduced mass the stretch of a bond to one of its atoms is too low, by up to about half where that atom is much the lighter.", "search": "The learned potential PET-MAD relaxed 112 starts, which were made by docking it at random sites. It then tried 64 changes to the lowest. Another learned potential relaxed 144 more starts. DFT relaxed 4 of the proposed structures.", "known_errors": ["Against 9 binding energies of H, O and small molecules on Ru, Rh and Ir, derived from measurements, the mean absolute error was 0.33 eV (29% of the mean size) in rev-vdW-DF2, 0.49 (43%) in r²SCAN+rVV10, 0.33 (29%) in optB88-vdW and 0.29 (25%) in RPBE. In rev-vdW-DF2, all of them were too strong. RPBE's error is mostly that of NH₃ and two alkanes, which it binds too weakly or not at all. In rev-vdW-DF2, 7 differences between them of over 0.2 eV (0.61 on average) were 25% off, and 100% had the right sign. So rev-vdW-DF2 missed our pass mark (0.2 eV and 25%, with differences under 50% off and 85% right in sign). Trends between faces are barely tested. No measured case had a halogen, a precursor or a large ligand, or was on Mo or a compound.", "A random 75 early fragments were searched again, about three times as hard and from another seed. In rev-vdW-DF2 that found a state over 0.1 eV lower (3% of a mean formation energy) in 6 of them, by at most 0.8 eV. The larger ones among them had had about 50 to 65 starts on PET-MAD, where later ones have 112."], "first_starts_that_became_something_else_on_PET-MAD": {"SiI2* + I*": 47, "SiI* + 2 I*": 19, "3 I* + Si*": 13}, "formation_energy_eV": {"reaction": "3 HI(g) + SiH4(g) → SiI3* + 3.5 H2(g)", "rev-vdW-DF2": -4.83, "r²SCAN+rVV10": -5.11, "optB88-vdW": -4.78, "RPBE": -3.34, "range": "1.77 eV, 39% of their mean size (0.33 eV without RPBE)", "signs": "agree"}, "in_rev-vdW-DF2": {"bonded": "I to 1 Ni; Si to 2 Ni; I to 2 Ni", "bonds_to_the_slab_Å": {"I1–Ni(s)": [2.55], "Si2–Ni(s)": [2.21, 2.32], "I3–Ni(s)": [2.59, 2.65]}, "own_bonds_Å": {"I1–Si2": 2.76, "Si2–I3": 2.73, "Si2–I4": 2.49}, "bader_charge_e": 0.01, "bader_charges_e": {"I1": -0.27, "Si2": 0.9, "I3": -0.21, "I4": -0.41}, "work_function_eV": {"clean": 4.95, "with_it": 4.88}, "d_band_centre_of_the_bonded_atoms_when_clean_eV": -1.48, "largest_move_of_a_slab_atom_Å": 0.45, "wavenumbers_cm-1": "14 28 32 49 64 75 94 105 115 219 245 385", "poses_and_their_eV_above_it_on_the_structures_mesh": [["I to 1 Ni; Si to 2 Ni; I to 2 Ni", 0.0], ["I to 1 Ni (×2); Si to 1 Ni", 0.3]], "structure_Å": "I1 0.00 0.00 2.55; Si2 2.09 1.48 1.51; I3 3.96 -0.46 2.01; I4 2.42 3.10 3.37; Ni(s) 0.49 0.55 0.11; Ni(s) 2.22 2.34 -0.53; Ni(s) 4.91 -0.16 -0.45; Ni(s) 3.16 -1.95 0.04"}, "doubts": ["Some of these results are doubtful; see the notes after them."], "notes_on_the_results": {"doubts": ["In DFT 2 of its 4 starts didn't stay whole, and the lowest of those became SiI2* + I*, so this minimum may be a high and short-lived one, whose energy is no guide to how strongly the face binds it."]}, "run_times": ["a search for a fragment's poses with the learned potential PET-MAD (76 atoms): 433 s on 16 vCPUs (AMD EPYC).", "relaxations with a learned potential, and not DFT (76 atoms): 13 s on one shared H100.", "rev-vdW-DF2 relaxation of a slab, 5 runs (72 to 76 atoms): 23 to 85 s each on 16 vCPUs (AMD EPYC, Intel Xeon).", "rev-vdW-DF2 single point on a slab, with a search for lower electronic states, 3 runs (72 to 76 atoms): 17 to 258 s each on 16 vCPUs (AMD EPYC).", "r²SCAN+rVV10 single point on a slab, with a search for lower electronic states, 2 runs (72 to 76 atoms): 100 to 140 s each on 16 vCPUs (AMD EPYC).", "optB88-vdW single point on a slab, with a search for lower electronic states, 2 runs (72 to 76 atoms): 37 to 64 s each on 16 vCPUs (AMD EPYC, Intel Xeon).", "RPBE single point on a slab, with a search for lower electronic states, 2 runs (72 to 76 atoms): 30 to 95 s each on 16 vCPUs (AMD EPYC, Intel Xeon).", "rev-vdW-DF2 force constants of an adsorbate by finite differences in the DFT code (76 atoms): 332 s on 16 vCPUs (AMD EPYC)."]}